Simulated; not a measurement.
{"material": "A free film of rock salt (Fm-3m) ZnO with (100) faces, 8 layers of cations thick, in a 2×2 cell, at its crystal's own lattice, with 2 × (HF taken up) on each face of the cell", "series": ["A free film of a compound in the phase rock salt (Fm-3m) with (100) faces, 8 layers of cations thick, in a 2×2 cell, at its crystal's own lattice, with 2 × (HF taken up) on each face of the cell. What changes is the compound.", "A free film of rock salt (Fm-3m) ZnO with (100) faces, 8 layers of cations thick, in a 2×2 cell, at its crystal's own lattice, with both faces ended alike. What changes is the ending."], "method": "Plane-wave PAW DFT in VASP 6.6.1, with static nuclei and a 600 eV cutoff, on a neutral periodic film of Zn32O32F4H4 with 14 Å of vacuum and a dipole correction. It was cut from the crystal's r²SCAN+rVV10 structure (indexed on a cell of 4.259, 4.259 and 4.259 Å at 90.0°, 90.0° and 90.0°), with a face of 6.024 × 6.024 Å at 90.0°. Energies are on a 3×3 k-mesh. Levels are on a 3×3 one with Γ, which can miss a band's edge, and so are HSE06's energies, as differences from r²SCAN+rVV10's. One-shot HSE06 is HSE06's energy and levels on r²SCAN+rVV10's orbitals, without self-consistency. There is no vibrational energy, substrate or electrode. The learned potential PET-MAD, with an electrostatic term of ours, relaxed 783 arrangements of a face on 1 cut of the crystal, with the inside held, and then 74 whole films. It also relaxed 3 starts made from the forms that like films take at another thickness or strain, in a smaller cell or in a like compound. With steps from PET-MAD, r²SCAN+rVV10 relaxed 4 structures, and this is the lowest that keeps the phase. The others ended +0.65, +0.86 and +1.07 eV from it. One that only DFT keeps may have little or no barrier against leaving its phase. No larger cell was searched, and no other phase unless this film or a like one fell into it. Its cations were cut only as they can be in the face's smallest cell. Every atom was free, with no symmetry. The other functionals' values are single points on that structure and on its crystal's. By our own marks, a film keeps its phase if at most a twentieth of its middle layers' bonds break, as few are new, and as vectors they lie within 0.35 Å of the crystal's on average. A bond that moves by over 1.2 Å counts as broken.", "known_errors": ["We have no measured energy for this sort of ending.", "The crystals' ionisation energies in HSE06, one-shot or self-consistent, against 9 from photoemission on oxides and GaN: 7% off on average (our mark is 10%), and 3 are too large in size; the changes between them are 71% off (mark 50%), and 24 of 27 go the right way. This missed our marks.", "A search with twice the effort, from another seed, found a lower form, by over 0.02 J/m², in 3 of 34 films with an ending or moved ions that keep their phase. The largest gain was 0.09 J/m², or 8% of their mean surface energy.", "The records give the forms so found, but a film with no such start may have missed as much.", "With hydrogen on the faces, the levels depend on which of several nearly tied arrangements is lowest. In 33 of our first 94 watered films with several forms, those within 0.1 eV of each other differed by over 0.5 eV in the vacuum's step, and by up to 1.9 eV, or 30% of an ionisation energy.", "In PBEsol, Quantum ESPRESSO's energies for each area differ from VASP's by 1.1% on average, in 82 of our bare films.", "On average over the 27 of our bare ZnO films that had both, one-shot HSE06 differs from self-consistent HSE06 by 0.4% in the energy for each area, +0.32 eV (+5.0%) in the ionisation energy and +0.09 eV (+3.4%) in the gap."], "thickness_at_the_crystal's_density_nm": 1.7, "r²SCAN+rVV10_phase": "Of the 144 bonds that its middle has as cut, it has broken 4, and it has made 0 new. As vectors they lie 0.10 Å from the crystal's. The coordination there is 6.0. So it keeps its phase.", "energies": {"about": "The film's energy over that of its crystal and the gases, for the area of its two faces, so it's their mean. The cell takes up 4 HF, as free molecules at 0 K.", "surface_energy_J_per_m2": {"r²SCAN+rVV10": -0.193, "r²SCAN": -0.451, "PBEsol": -0.387, "LDA": -0.411, "one-shot HSE06": -0.56}, "the_compound's_usual_phase": "wurtzite (P6₃mc)", "the_film's_energy_over_that_phase's_crystal_and_the_gases_meV_per_cation": {"r²SCAN+rVV10": 120.7, "r²SCAN": 139.5, "PBEsol": 171.7, "LDA": 158.5, "one-shot HSE06": 177.4}, "its_own_crystal's_part_of_that_meV_per_cation": {"r²SCAN+rVV10": 148.0, "r²SCAN": 203.3, "PBEsol": 226.5, "LDA": 216.6, "one-shot HSE06": 256.7}, "coverage": "5.51 × (HF taken up) per nm²", "energy_of_the_change_from_the_bare_film_eV": {"for": "each (HF taken up)", "r²SCAN+rVV10": -1.445, "r²SCAN": -1.443, "PBEsol": -1.272, "LDA": -1.561, "one-shot HSE06": -1.377, "methods_agree_on_the_sign": "yes"}}, "r²SCAN+rVV10_stress": {"about": "The film's stress beyond its crystal's, as the mean of its two faces. It's positive where a face would shrink, and x is along the cell's first axis.", "surface_stress_N_per_m": {"xx": 0.81, "yy": 0.8, "xy": 0.0}}, "levels_eV": {"the_top's_vacuum_over_the_bottom's": {"r²SCAN+rVV10": -0.01, "r²SCAN": -0.01, "PBEsol": -0.01, "LDA": -0.01}, "about_the_edges": "Against the vacuum beside each face. The film's own edges are its last filled and first empty levels, wherever in the film they lie. The crystal's edges are those of the bulk, placed by the mean potential at the middle layers' cations, so they leave out surface states and confinement.", "the_film's_own_edges": {"r²SCAN+rVV10": {"top": {"ionisation_energy": 4.32, "electron_affinity": 2.86}, "bottom": {"ionisation_energy": 4.33, "electron_affinity": 2.86}, "gap": 1.46}, "one-shot HSE06": {"top": {"ionisation_energy": 5.34, "electron_affinity": 2.59}, "bottom": {"ionisation_energy": 5.34, "electron_affinity": 2.6}, "gap": 2.75}}, "the_crystal's_edges": {"r²SCAN+rVV10": {"top": {"ionisation_energy": 4.29, "electron_affinity": 2.73}, "bottom": {"ionisation_energy": 4.3, "electron_affinity": 2.74}, "gap": 1.56}, "one-shot HSE06": {"top": {"ionisation_energy": 5.31, "electron_affinity": 2.53}, "bottom": {"ionisation_energy": 5.32, "electron_affinity": 2.54}, "gap": 2.78}}, "change_in_the_crystal's_ionisation_energy_from_the_bare_film_as_the_faces'_mean": {"r²SCAN+rVV10": -1.01, "one-shot HSE06": -1.02, "methods_agree_on_the_sign": "yes"}}, "r²SCAN+rVV10_structure": {"about": "Coordinations are Hoppe's effective ones, with their weighted bond lengths. An anion's charge is Bader's, with its hydrogens'. A face's anions are those down to 1.2 Å under its outer layer of cations.", "space_group_within_0.05_A": "P1", "its_cut_leaves_two_like_faces": true, "the_crystal": {"coordination": 6.0, "bond_A": 2.13, "bader_charge_e": 1.32, "anions": ["4 O on 6 cations at 2.13 Å, -1.32 e"]}, "layers_of_cations_from_the_top": {"coordination": [4.0, 5.8, 6.0, 6.0, 6.0, 6.0, 5.8, 4.0], "bond_A": [1.961, 2.141, 2.128, 2.13, 2.13, 2.128, 2.141, 1.961], "bader_charge_e": [1.33, 1.33, 1.32, 1.32, 1.32, 1.32, 1.33, 1.33]}, "spacings_between_them_A": [2.685, 2.136, 2.128, 2.132, 2.129, 2.137, 2.685], "their_changes_from_the_crystal's_percent": [26.1, 0.3, -0.1, 0.1, 0.0, 0.3, 26.1], "each_face's_anions_and_any_foreign_ones_inside": {"top": ["2 F on 4 cations at 2.18 Å, -0.80 e", "2 O on 4 cations at 1.98 Å, -1.24 e", "2 OH on 2 cations at 1.93 Å, -0.65 e"], "bottom": ["2 F on 4 cations at 2.18 Å, -0.80 e", "2 O on 4 cations at 1.98 Å, -1.24 e", "2 OH on 2 cations at 1.94 Å, -0.65 e"]}, "cell_A": [[6.024, 0.0, 0.0], [0.0, 6.024, 0.0], [0.0, 0.0, 34.9]], "fractional_positions": {"H": "0.0766 0.5155 0.8001; 0.9152 0.0161 0.7999; 0.2257 0.1639 0.1999; 0.7262 0.3252 0.1999", "O": "0.0245 0.9861 0.7806; 0.9686 0.4858 0.7805; 0.3075 0.2465 0.7172; 0.6876 0.7465 0.7171; 0.4982 0.4962 0.6539; 0.4970 0.9960 0.6539; 0.9973 0.9977 0.6512; 0.9978 0.4979 0.6512; 0.2512 0.2475 0.5919; 0.7453 0.7475 0.5918; 0.7445 0.2475 0.5914; 0.2519 0.7475 0.5913; 0.9987 0.9983 0.5308; 0.9987 0.4971 0.5308; 0.4987 0.4971 0.5303; 0.4986 0.9984 0.5302; 0.7496 0.7475 0.4698; 0.2483 0.7475 0.4698; 0.2483 0.2476 0.4692; 0.7497 0.2475 0.4692; 0.4991 0.5007 0.4087; 0.9991 0.9933 0.4086; 0.4990 0.9941 0.4082; 0.9990 0.4999 0.4081; 0.2493 0.2464 0.3488; 0.7490 0.2462 0.3488; 0.7485 0.7465 0.3461; 0.2488 0.7460 0.3461; 0.9979 0.5554 0.2829; 0.4979 0.9355 0.2828; 0.7560 0.2168 0.2194; 0.2557 0.2729 0.2194", "Zn": "0.0501 0.2422 0.7473; 0.9448 0.7422 0.7473; 0.4983 0.4960 0.7120; 0.4970 0.9961 0.7120; 0.2363 0.2476 0.6544; 0.7585 0.7476 0.6544; 0.2358 0.7475 0.6511; 0.7590 0.2477 0.6511; 0.4984 0.4977 0.5918; 0.4984 0.9978 0.5918; 0.9984 0.9980 0.5913; 0.9984 0.4977 0.5913; 0.7481 0.7480 0.5308; 0.2496 0.2481 0.5307; 0.2496 0.7480 0.5304; 0.7481 0.2479 0.5304; 0.9991 0.9969 0.4697; 0.4992 0.4986 0.4696; 0.9992 0.4986 0.4693; 0.4991 0.9969 0.4693; 0.2492 0.2473 0.4088; 0.7494 0.2471 0.4087; 0.7493 0.7473 0.4082; 0.2491 0.7472 0.4082; 0.4994 0.4846 0.3489; 0.9995 0.0079 0.3489; 0.9990 0.4851 0.3456; 0.4990 0.0073 0.3456; 0.7490 0.7470 0.2880; 0.2490 0.7439 0.2880; 0.9994 0.2982 0.2526; 0.4994 0.1927 0.2526", "F": "0.2283 0.7453 0.7162; 0.7666 0.2453 0.7161; 0.9992 0.0147 0.2838; 0.4992 0.4764 0.2837"}}, "run_times": ["a crystal's r²SCAN+rVV10 relaxation in VASP, with steps from PET-MAD, 2 runs (2 to 4 atoms): 198 to 283 s each on 8 vCPUs (AMD EPYC).", "a search of the faces with the learned potential PET-MAD, 5 runs (16 to 72 atoms): 42 to 437 s each on 16 vCPUs (AMD EPYC).", "a film's r²SCAN+rVV10 relaxation in VASP, with steps from PET-MAD (16 atoms): 445 s on 16 vCPUs (Intel Xeon).", "a film's r²SCAN+rVV10 relaxation in VASP, with steps from PET-MAD, 7 runs (72 atoms): 757 to 3,989 s each on 32 vCPUs (AMD EPYC, Intel Xeon).", "relaxations with the learned potential PET-MAD, 2 runs (72 atoms): 30 to 42 s each on 8 vCPUs (AMD EPYC).", "a film's single points in VASP, in r²SCAN+rVV10, r²SCAN, PBEsol and the LDA, with Bader's charges by critic2 (72 atoms): 2,390 s on 32 vCPUs (AMD EPYC).", "a film's one-shot HSE06 single point in VASP, after one in r²SCAN+rVV10 (72 atoms): 2,297 s on 32 vCPUs (AMD EPYC).", "a crystal's single points in VASP, in r²SCAN+rVV10, r²SCAN, PBEsol and the LDA, with Bader's charges by critic2, 4 runs (2 to 8 atoms): 72 to 258 s each on 8 vCPUs (AMD EPYC).", "a crystal's one-shot HSE06 single point in VASP, after one in r²SCAN+rVV10 (8 atoms): 370 s on 16 vCPUs (AMD EPYC).", "a crystal's one-shot HSE06 single point in VASP, after one in r²SCAN+rVV10, 3 runs (2 to 4 atoms): 159 to 370 s each on 8 vCPUs (AMD EPYC).", "a film's single points in VASP, in r²SCAN+rVV10, r²SCAN, PBEsol and the LDA, with Bader's charges by critic2 (16 atoms): 286 s on 16 vCPUs (Intel Xeon).", "a film's one-shot HSE06 single point in VASP, after one in r²SCAN+rVV10 (16 atoms): 379 s on 16 vCPUs (Intel Xeon).", "a molecule's r²SCAN+rVV10 relaxation in VASP, and its single points in the other functionals (2 atoms): 496 s on 16 vCPUs (AMD EPYC)."]}